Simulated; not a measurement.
{"formula": "KNaS", "space_group": "Pnma", "property": "point defect", "of": {"defect": "F on S's site"}, "method": {"name": "HSE06 supercell at one k-point, with the atoms held where r²SCAN left them after a search in PBEsol, and corrected for its size", "program": "VASP 6.6.1, with our DFT code for the band gap and the permittivities, and pydefect 0.10.1 for the correction"}, "notes": ["Charges from +1 to −1 were calculated, in a supercell of 48 atoms whose images lie 11.4 Å apart. There, at one mean-value k-point, away from Γ, VASP relaxed twelve defect structures with PBEsol, and then, with r²SCAN, the best at each charge that the defect held. A relaxation stops, often at its first step in the second functional, once it is predicted to gain under 4 meV more in the first or 8 meV in the second, and that gain is counted. One that runs out of steps may have up to 50 meV left. The size correction (after Kumagai and Oba) uses a static permittivity of 7.4 to 8.1 by axis.", "Only the nearest neighbours are listed, so longer bonds may be left out.", "The remaining notes are on the crystal's structure and ground state.", "The gap in r²SCAN is typically 20 to 30% too narrow, by our tests."], "caution": "Some of these results are doubtful; see the notes after them.", "values": {"host_band_gap_eV": 3.62, "stable_charges": [1, 0], "transition_levels": [{"charges": "+1/0", "above_valence_band_eV": 2.94, "below_conduction_band_eV": 0.67}]}, "structure": {"cell": {"a": 7.783, "b": 4.632, "c": 8.297}, "sites": [["K", "4c", 0.0121, 0.25, 0.1845], ["Na", "4c", 0.146, 0.25, 0.5757], ["S", "4c", 0.282, 0.25, 0.8953]], "relaxed_in": "r²SCAN", "starting_structure": "a calculated one from the Materials Project"}, "ground_state": {"method": "r²SCAN", "program": "our DFT code", "energy_above_hull_meV_per_atom": 0, "magnetic_order": "none"}, "notes_on_the_results": {"notes": ["VASP then ran HSE06 on three of the defect's structures and on the perfect cell, with the atoms held. Those are the states that were stable in r²SCAN or might become so, and the hybrid hasn't tested any other charge. The valence-band top is the perfect cell's highest level, moved by r²SCAN's step from its k-point to the true top, and the gap of 3.6 eV is HSE06's by our DFT code.", "As the Fermi level rises through the gap, the defect's charge goes from +1 to 0. (+1/0) lies 2.94 eV above the valence-band top and 0.67 eV below the conduction-band bottom. No negative state was found to be stable in the gap (though the crossing (0/−1) lies only 0.17 eV inside the conduction band).", "Counting from the valence-band top, the study from r²SCAN's energies, in the same gap, has (+1/0) at 2.89 eV.", "At a charge of +1, it has 3 Na at 2.31 to 2.34 Å and 2 K at 2.85 to 2.93 Å, where S had 4 Na at 2.81 to 2.86 Å and 5 K at 3.19 to 3.32 Å (of which 4 K are now 3.87 to 4.14 Å away and 1 Na is now 4.28 Å away), and lies 1.1 Å off the site. At a charge of 0, with one unpaired electron and 64% of the atoms' spin on five K and one Na, it has 3 Na at 2.22 to 2.29 Å and 2 K at 2.56 to 2.72 Å, where S had 4 Na at 2.81 to 2.86 Å and 5 K at 3.19 to 3.32 Å (of which 4 K are now 4.08 to 4.33 Å away and 1 Na is now 4.47 Å away), and lies 1.5 Å off the site.", "HSE06 often makes so wide a gap too narrow, by a few tenths of an eV or, in the widest, by over 2 eV, so levels may lie further from one edge or both than is given, and one just inside the true gap may be missed."], "on_the_method": {"known_error": "Twenty donors' levels were 0.13 eV from measured ones on average, but the eight deeper than 0.1 eV were 0.3 off and the worst 1.2."}}, "run_times": {"this_property": ["Our DFT code, r²SCAN single point (12 atoms, 45 k-points): 6 s on 4 vCPUs (Intel Xeon Platinum 8488C).", "Our DFT code, HSE06 single point (12 atoms, 16 k-points): 25 s on 16 vCPUs (Intel Xeon).", "Our DFT code, r²SCAN single point with band energies (12 atoms, 72 k-points, bands at 4 k-points): 12 s on 4 vCPUs (Intel Xeon).", "Our DFT code, r²SCAN DFPT Γ-point phonons, permittivity and Born charges with their ground state (12 atoms, 45 k-points, further k-points of its own for the field's response): 42 s on 4 vCPUs (AMD EPYC 9R45).", "pydefect, finite-size charge corrections, 13 runs: 2 to 3 s each on 4 vCPUs, summing to 31 s.", "Its runs, timed or not, include those on the perfect crystal, and the semilocal search for the defect's structures."]}}